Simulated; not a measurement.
{"formula": "NaPu2F6", "space_group": "I4/mmm", "property": "plasma frequency and Fermi velocity", "method": {"name": "r²SCAN+U (U = 1 eV on Pu)", "program": "The DFT code and BoltzTraP2 26.3.1", "known_error": "In our tests on 28 metals, its plasma frequencies missed the measured ones by 13% in the median and were mostly too high, most of all in the magnets Fe and FeSn, at 1.7 and 2.6 times the measured."}, "notes": ["BoltzTraP2 interpolated the bands from 360 irreducible k-points. The sums over the Fermi surface are at 300 K, without spin–orbit coupling, averaged over magnetic domains. The plasma frequency is Drude's, unscreened. All electrons are taken to have one mean free path λ, which isn't calculated. Correlations that make electrons heavier are left out.", "In reality an actinide's 5f bands are much changed by spin–orbit coupling and by correlation, which are left out, so these figures are only a rough guide wherever those bands reach the Fermi level.", "These figures depend on the U, and this method can leave a real Mott insulator metallic.", "These are the figures of the magnetic order that is given, and can change much with that order.", "The remaining notes are on the crystal's structure and ground state.", "The ground state's moments on plutonium are the spins alone, without the orbital moments that spin–orbit coupling brings. The real moments on plutonium, and their order, may be quite different, and in many such metals they vanish.", "r²SCAN+U can choose the wrong magnetic order, or give one to a crystal that really has none."], "caution": "Some of these results are doubtful; see the notes after them.", "values": {"plasma_frequency_eV": 0.78, "rms_fermi_velocity_1e5_m_per_s": 0.74, "resistivity_times_mean_free_path_1e-16_ohm_m2": 62.2, "lowest_plasma_frequency_eV": 0.0, "highest_plasma_frequency_eV": 0.96, "resistivity_times_mean_free_path_along_best_axis_1e-16_ohm_m2": 41.5, "resistivity_times_mean_free_path_along_worst_axis_1e-16_ohm_m2": null}, "structure": {"cell": {"a": 4.038, "c": 17.027}, "sites": [["Na", "2a", 0, 0, 0], ["Pu", "4e", 0, 0, 0.3422], ["F", "4d", 0, 0.5, 0.25], ["F", "8g", 0, 0.5, 0.0837]], "relaxed_in": "r²SCAN+U (U = 1 eV on Pu)", "starting_structure": "a calculated one from the Alexandria database"}, "ground_state": {"method": "r²SCAN+U", "program": "dft", "energy_above_hull_meV_per_atom": 37, "magnetic_order": "antiferromagnetic", "kind_of_order_is_decided_in_this_method": false}, "notes_on_the_results": {"notes": ["The plasma frequency is 0.96 eV in the ab plane and 0.00 along c, with a root mean square of 0.78. On their own k-mesh, these sums have 0.67 states per eV and atom at the Fermi level.", "The resistivity times λ is 41.5 × 10⁻¹⁶ Ω m² in the ab plane and over 100000 along c, with a harmonic mean of 62.2. A product of over 999 isn't given as a value, since it is only rough, and the k-mesh's noise can make it far too low.", "A plasma frequency under 0.2 eV may be mostly the k-mesh's noise.", "The remaining notes are on the crystal's structure and ground state.", "The lowest calculated mixture of competing phases rests on the fitted energy of Pu, with which that metal's compounds can be off by 1 eV for each of its atoms. Alloys and other metal-rich compounds of Pu are left out in r²SCAN+U, and one of them might lower the mixture.", "The magnetic order is undecided, since the lowest states are too close to rank with confidence.", "An order of the f orbitals strains the crystal by up to 0.7% and shifts atoms by up to 0.02 Å, which is averaged out in the structure that is given.", "The crystal comes out as a metal with its U, which suits insulators: a U favours moments, and an order of charges or orbitals that would open a gap can be missed.", "Spin–orbit coupling takes the ground state's density of states at the Fermi level from 0.63 to 0.77 per eV per atom."]}, "run_times": {"this_property": ["r²SCAN+U single point with band energies, 5 runs (18 atoms, 288 k-points, spin-polarised): from 72 s (bands at 154 k-points) to 90 s (bands at 320 k-points) on 16 vCPUs, summing to 6.8 min.", "BoltzTraP2, band interpolation and Boltzmann transport, 3 runs (18 atoms, 6 bands): from 3 s (66 irreducible k-points) to 3 s (360 irreducible k-points) on 4 vCPUs (AMD EPYC), summing to 9 s.", "Together these used 1.8 vCPU-hours."]}}